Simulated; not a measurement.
{"formula": "Ta2CN", "space_group": "P4/mmm", "property": "shifts of the vibrations at Γ with pressure", "method": {"name": "harmonic modes at Γ, from force constants by perturbation theory in r²SCAN, in cells with 2% less and more volume, with the shape and atoms relaxed", "program": "The DFT code, with our own scripts for the modes and their slopes", "known_error": "In our only test on a metal, Sb, the slope was nearly twice the measured one, while in 14 insulators without moments, half of 62 measured slopes, all under 10 cm⁻¹ per GPa, were met within 0.4."}, "notes": ["A Grüneisen parameter is −d ln ν/d ln V, and a slope is that times the frequency over the bulk modulus, both at zero pressure and 0 K.", "In our tests, two codes' Grüneisen parameters differed by up to 0.15 for lines above 170 cm⁻¹, and mostly by up to 0.4 for those from 90 to 150, and none under 90 was compared. For a line near 90 cm⁻¹ that pressure softens fast, they were −5.9 and −4.4.", "The k-points can move a metal's low modes far: in our tests a denser mesh raised one by half in one metal, and made a large imaginary one real in another.", "Wavevectors q are in the reciprocal axes of the conventional cell.", "The values leave out spin–orbit coupling."], "caution": "Some of these results are doubtful; see the notes after them.", "structure": {"cell": {"a": 3.129, "c": 4.434}, "sites": [["Ta", "1a", 0, 0, 0], ["Ta", "1d", 0.5, 0.5, 0.5], ["C", "1b", 0, 0, 0.5], ["N", "1c", 0.5, 0.5, 0]], "relaxed_in": "r²SCAN", "starting_structure": "an ordered model of a disordered alloy, made by putting other elements into a structure from the Materials Project or the Crystallography Open Database and relaxing it with the learned potential PET-OMat"}, "values": {"highest_mode_slope_cm-1_per_GPa": 3.2, "highest_mode_gruneisen_parameter": 1.91, "least_gruneisen_parameter_of_modes_from_50_cm-1": 1.6, "modes": [{"frequency_cm-1": 86, "symmetry": "A2u", "allowed_in": "infrared", "gruneisen_parameter": 2.4, "slope_cm-1_per_GPa": 0.6, "kinetic_energy_and_motion": "Ta 96%"}, {"frequency_cm-1": 110, "symmetry": "Eu", "allowed_in": "infrared", "gruneisen_parameter": 1.6, "slope_cm-1_per_GPa": 0.5, "kinetic_energy_and_motion": "Ta 97%"}, {"frequency_cm-1": 433, "symmetry": "Eu", "allowed_in": "infrared", "gruneisen_parameter": 2.82, "slope_cm-1_per_GPa": 3.5, "kinetic_energy_and_motion": "N 90%; stretches Ta–N"}, {"frequency_cm-1": 435, "symmetry": "A2u", "allowed_in": "infrared", "gruneisen_parameter": 2.75, "slope_cm-1_per_GPa": 3.5, "kinetic_energy_and_motion": "N 86%; stretches Ta–N"}, {"frequency_cm-1": 547, "symmetry": "A2u", "allowed_in": "infrared", "gruneisen_parameter": 1.95, "slope_cm-1_per_GPa": 3.1, "kinetic_energy_and_motion": "C 86%; stretches Ta–C"}, {"frequency_cm-1": 571, "symmetry": "Eu", "allowed_in": "infrared", "gruneisen_parameter": 1.91, "slope_cm-1_per_GPa": 3.2, "kinetic_energy_and_motion": "C 92%; stretches Ta–C"}], "bulk_modulus_GPa": 346, "percent_change_of_axes_for_1_percent_of_volume": {"a": 0.34, "c": 0.33}}, "ground_state": {"method": "r²SCAN", "program": "dft", "energy_above_hull_meV_per_atom": 178, "magnetic_order": "none"}, "notes_on_the_results": {"notes": ["If it's really a metal, free electrons largely hide the infrared lines.", "Its harmonic spectrum, by frozen waves, has a mode of 78i cm⁻¹ at q = (1/2, 1/4, 1/4), so the crystal may distort at 0 K, and all of this is for the undistorted structure.", "The remaining notes are on the crystal's structure and ground state.", "Another structure of this formula, one from the Materials Project in space group I4_1/amd, lies 20 meV per atom below the crystal."]}, "run_times": {"this_property": ["r²SCAN relaxation in a fixed cell, 5 runs (4 atoms, 4,840 k-points, 1 step): 5 to 7 s each on 16 vCPUs (AMD EPYC), summing to 31 s.", "r²SCAN DFPT Γ-point phonons with their ground state, 3 runs (4 atoms, 4,500 k-points): 2.1 to 2.5 min each on 16 vCPUs (AMD EPYC), summing to 7.0 min.", "Together these used 2.0 vCPU-hours."]}}